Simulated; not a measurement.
{"formula": "TaMn3Rh4", "space_group": "P4/mmm", "property": "electric field gradients and quadrupole couplings", "method": {"name": "r²SCAN", "program": "dft", "known_error": "In our tests on 74 crystals, none a known magnet or with a U, 83 quadrupole couplings lay typically 10% from the measured ones, but small ones can be far off, and in four salts with nearly degenerate d orbitals Fe's Mössbauer splittings were mostly 1.6 to 3 times too large."}, "notes": ["The gradients are for atoms at rest. Vzz is the tensor's principal value of largest size. A coupling is the size of eQVzz/h, for the isotope's tabulated quadrupole moment Q (Stone, IAEA, INDC(NDS)-0833, 2021). A site's number counts its element's sites in the structure's order.", "Spin–orbit coupling is left out, which can move the gradients at and beside Ta. In our tests it moved some heavy elements' by next to nothing, and Bi's in Bi₂Se₃ by over half.", "The gradients are those of the magnetic state, whose order, uneven filling of the orbitals or slight distortion can give a site a gradient or an asymmetry that the structure's symmetry forbids. Where it makes a site's atoms differ, the largest is given. An NQR line leaves out the hyperfine field of that order, which would split it.", "The remaining notes are on the crystal's structure and ground state.", "r²SCAN can give a metal moments that are too large, or that the real one lacks, and can choose the wrong order.", "r²SCAN's large moments on Mn made several metals' volumes over 5% too large in our tests."], "caution": "Some of these results are doubtful; see the notes after them.", "structure": {"cell": {"a": 4.35, "c": 6.162}, "sites": [["Ta", "1a", 0, 0, 0], ["Mn", "1b", 0, 0, 0.5], ["Mn", "1c", 0.5, 0.5, 0], ["Mn", "1d", 0.5, 0.5, 0.5], ["Rh", "4i", 0, 0.5, 0.2482]], "relaxed_in": "r²SCAN", "starting_structure": "a calculated one from the Alexandria database"}, "values": {"sites": {"Ta": {"Vzz_1e21_V_per_m2": -0.01}, "Mn1": {"Vzz_1e21_V_per_m2": 0.4, "asymmetry": 0.0, "Vzz_axis": "along c", "isotope": "55Mn", "quadrupole_coupling_size_MHz": 3.19, "highest_NQR_line_MHz": 0.956}, "Mn2": {"Vzz_1e21_V_per_m2": -0.69, "asymmetry": 0.0, "Vzz_axis": "along c", "isotope": "55Mn", "quadrupole_coupling_size_MHz": 5.52, "highest_NQR_line_MHz": 1.66}, "Mn3": {"Vzz_1e21_V_per_m2": 0.22, "asymmetry": 0.0, "Vzz_axis": "along c", "isotope": "55Mn", "quadrupole_coupling_size_MHz": 1.75, "highest_NQR_line_MHz": 0.525}, "Rh": {"Vzz_1e21_V_per_m2": 3.1, "asymmetry": 0.78}}}, "ground_state": {"method": "r²SCAN", "program": "dft", "energy_above_hull_meV_per_atom": 0, "magnetic_order": "ferromagnetic"}, "notes_on_the_results": {"notes": ["By Löwdin's projections, Mn1's d orbitals hold 5.50 electrons, and dxy + dx²−y² − (dxz + dyz)/2 − dz² is +0.01, with z along the axis of Vzz; Mn2's d orbitals hold 5.48 electrons, and dxy + dx²−y² − (dxz + dyz)/2 − dz² is −0.02, with z along the axis of Vzz; Mn3's d orbitals hold 5.49 electrons, and dxy + dx²−y² − (dxz + dyz)/2 − dz² is 0.00, with z along the axis of Vzz. These counts move charge from anions to cations, so they compare only between sites with like neighbours, and to about 0.03 electron. A positive imbalance makes Vzz more positive, but uneven p orbitals, which aren't counted, often outweigh it.", "At Ta and Rh, a coarser mesh of k-points may change the gradient by up to a quarter, or by 0.04 × 10²¹ V/m² where it is small.", "At Ta the asymmetry comes out as 0.00, and 181Ta's coupling and highest NQR line as 0.464 and 0.099 MHz. Only Vzz is given as a value, and it shows only that the gradient is near zero, since in a metal so small a one may be mostly the k-mesh's noise."]}, "run_times": {"this_property": ["r²SCAN single point with electric field gradients, 2 runs (8 atoms, spin-polarised): 35 s (1,694 k-points) and 54 s (3,388 k-points) on 16 vCPUs (AMD EPYC).", "r²SCAN single point (8 atoms, 720 k-points, spin-polarised): 56 s on 4 vCPUs (AMD EPYC).", "Together these used 27 vCPU-minutes."]}}